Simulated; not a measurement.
{"title": "an adsorbed MoCl₃ taking Cl from the terrace, and leaving as MoCl₄, on Mo(110) with 4 Cl on the cell's terrace", "sort": "a metal adatom's uptake of a ligand, and its desorption", "process": "chemical etching, by neutral molecules or atoms in a vacuum, with no ions, light or solvent", "equation": "*MoCl₃ + *Cl → MoCl₄(g)", "notation": "A star marks an atom or group that is bound to the metal, and (g) one molecule in the gas. The adatom is written with every ligand that touches it, whether or not that also touches the terrace.", "surface": "Mo(110), with one Mo adatom as *MoCl₃, and 4 further Cl on the terrace in each cell (3.6 per nm²). A learned potential relaxed 240 arrangements, and DFT 3 of the lowest that have just those ligands on the adatom, a further Cl near it and a whole terrace. The lowest that kept those ligands and the terrace in DFT began the search for paths. But the energies count from a form that r²SCAN+rVV10 puts about 0.08 eV lower. It came from a later check, which compared the minima that DFT had already met with any new ones that a learned potential proposed and DFT relaxed, with the further Cl at any distance. Another may be lower still.", "series": [{"series": "A metal's adatom takes a ligand from the terrace and desorbs (the element that it takes: Cl; the atoms of that element that it already has: 3; its other ligands, which are O atoms: 0; the atoms of that element on the cell's terrace: 4)", "what_changes": "the metal and its face", "here": "Mo on Mo(110)"}, {"series": "A metal's adatom takes a ligand from the terrace and desorbs (the metal and its face: Mo on Mo(110); the atoms of that element that it already has: 3; its other ligands, which are O atoms: 0; the atoms of that element on the cell's terrace: 4)", "what_changes": "the element that it takes", "here": "Cl"}, {"series": "A metal's adatom takes a ligand from the terrace and desorbs (the metal and its face: Mo on Mo(110); the element that it takes: Cl; its other ligands, which are O atoms: 0; the atoms of that element on the cell's terrace: 4)", "what_changes": "the atoms of that element that it already has", "here": 3}, {"series": "A metal's adatom takes a ligand from the terrace and desorbs (the metal and its face: Mo on Mo(110); the element that it takes: Cl; the atoms of that element that it already has: 3; the atoms of that element on the cell's terrace: 4)", "what_changes": "its other ligands, which are O atoms", "here": 0}, {"series": "A metal's adatom takes a ligand from the terrace and desorbs (the metal and its face: Mo on Mo(110); the element that it takes: Cl; the atoms of that element that it already has: 3; its other ligands, which are O atoms: 0)", "what_changes": "the atoms of that element on the cell's terrace", "here": 4}], "method": {"slab": "The slab was cut from the bulk crystal, with 4 atomic layers. The lowest 2 are held at the bulk's places. For this record DFT relaxed all but the 32 held atoms of the slab's 72 (Mo₆₅Cl₇), in a periodic cell of 10.89 by 10.89 Å at 109° (1.12 nm²) that is 22.5 Å high.", "dft": "Plane-wave PAW DFT, with a cutoff of 510 eV (around which the plane waves fade out), a 3×3 mesh of k-points centred on Γ, Gaussian smearing of 0.2 eV and a dipole correction. Each gas is one molecule in a box, at the same cutoff. Structures were converged on r²SCAN+rVV10's own forces, to 0.03 eV/Å unless a doubt says otherwise, by our optimiser, in which a learned potential only chooses the next point. Each energy is then a single point with a search for lower electronic states, magnetic ones included. The values in rev-vdW-DF2 and RPBE are such single points on r²SCAN+rVV10's structures, and not those methods' own minima or saddles. RPBE has no dispersion term, so can put a state that dispersion binds, as it does a large adsorbed molecule, far too high.", "search": "Paths were searched with the potential PET-MAD (PET-MAD-S 1.6, learned from r²SCAN without spin), with D3(BJ) added. From 2 choices of reacting atoms it relaxed 377 poses with the bonds half made, tried to climb from 1 of them to saddles, and drove the bonds from 56 other starts, and found 6 paths, repeats included. The choices were of these sorts: with Cl pulled along the terrace; with Cl pulled off the terrace. 2 of the lowest paths were then tried in DFT. Each saddle has a negative curvature in DFT, and was followed down on both sides. A lower path, or another reaction altogether, may exist. Beside those counts, a second search from 40 new starts, with another learned potential, offered DFT one further path. A further search with the first potential set a terrace's Cl down all around the group, and pulled it in from 6 places where it came to rest. That gave no path, or none that looked clearly better, for DFT to follow. The path from those searches leaves out a move of over 1 Å on the terrace. So a learned potential tried 267 hops, turns and uptakes, in search of a whole route, with any minima that the terrace's symmetry or an exchange of like atoms relates taken as one. DFT sized 1 route, by a few steps of relaxation at new minima, and across the proposed modes of new saddles. The record gives the best that DFT then followed, with each saddle converged and followed down on both sides. Not every saddle's vibrations were calculated, and at those without, only a few directions were tested for a second negative curvature.", "zero_point_terms": "They are harmonic, from the vibrations of 8 atoms at and around the reacting bonds, with all the others held.", "warnings": "The optimiser's points go through the program's interface for dynamics, which can warn of a trajectory's energy whenever the search jumps to an unrelated structure. A real change of electronic state at a given structure shows against its single point, and is then listed as a doubt."}, "known_errors": ["This sort of step hasn't been checked against measurements. In a related check of 14 measured bonds of H, O, Cl and I atoms to metals, r²SCAN+rVV10 overbound by a mean 12% (28% in the four with a halogen), where RPBE erred by 5%.", "In 25 such steps whose site and path were searched again, from other seeds and harder, the barrier moved by a mean 0.09 eV (16%). It fell by 0.1 to 0.2 eV in four, and rose by 0.1 to 0.5 eV in six. ", "Energies are electronic ones, extrapolated to no smearing, with no zero-point, thermal or entropy terms and no spin–orbit coupling. They hold for this slab and coverage, and the slab's size wasn't varied for this case.", "The adatom stands for one that a step edge, an ion or earlier etching has supplied, and the cost of making it isn't included. Real metals often etch through a thicker reacted layer, or as dimers and trimers, which weren't calculated."], "doubts": ["The leaving molecule has an open shell, for which semilocal DFT without spin–orbit coupling is less sure. That bears only on the energies to the gas."], "reacting_bonds": {"mechanism_searched": "The adatom binds one more Cl, which may also stay bound to the terrace. The path ends at the adsorbed MoCl₄, if that has a minimum, and the desorption is then given only as an energy.", "bonds_to_form": ["Mo65–Cl69"], "bonds_free_to_break_or_stay": ["Mo60–Cl69", "Mo61–Cl69", "Mo64–Cl69"]}, "outcome": "Two saddles were found on the path. The step's largest rise is from the surface before the step to the products apart. At the path's end the new ligand is on 2 terrace atoms.", "values": [{"quantity": "barrier", "definition": "The energy of saddle 2 less that of the surface before the step. It's the path's largest rise from a minimum to a later saddle.", "eV": {"r²SCAN+rVV10": 0.42, "rev-vdW-DF2": 0.35, "RPBE": 0.56}, "agreement": "The slab's 2 methods with dispersion span 0.07 eV, or 17% of r²SCAN+rVV10's value.", "zero_point_term_to_add_eV": {"r²SCAN+rVV10": -0.01}}, {"quantity": "reverse barrier", "definition": "The energy of saddle 2 less that of the path's end. It's the largest such rise on the way back from the path's end, from a minimum that has the new bond, and before any clearly lower one that lacks it.", "eV": {"r²SCAN+rVV10": 0.24, "rev-vdW-DF2": 0.23, "RPBE": 0.22}, "agreement": "The slab's 2 methods with dispersion span 0.01 eV, or 4% of r²SCAN+rVV10's value.", "zero_point_term_to_add_eV": {"r²SCAN+rVV10": -0.01}}, {"quantity": "largest rise", "definition": "Each method's own largest rise from one state to a later one, between the reactants and the products, among the states that it calculated. In r²SCAN+rVV10 it's from the surface before the step to the products apart.", "eV": {"r²SCAN+rVV10": 5.92, "rev-vdW-DF2": 5.65, "RPBE": 3.48}, "agreement": "The slab's 2 methods with dispersion span 0.27 eV, or 5% of r²SCAN+rVV10's value.", "zero_point_term_to_add_eV": {"r²SCAN+rVV10": -0.03}}, {"quantity": "reaction energy", "definition": "The energy of the products apart less that of the surface before the step. It's negative where the step releases energy. The surface after is the lowest of 3 relaxed forms.", "eV": {"r²SCAN+rVV10": 5.92, "rev-vdW-DF2": 5.65, "RPBE": 3.48}, "agreement": "The slab's 2 methods with dispersion agree on the sign, and span 0.27 eV, or 5% of r²SCAN+rVV10's value. RPBE, without dispersion, has the same sign as r²SCAN+rVV10.", "zero_point_term_to_add_eV": {"r²SCAN+rVV10": -0.03}}, {"quantity": "reaction energy before anything leaves", "definition": "The energy of the path's end less that of the surface before the step. The path's end may not be the adsorbed product's lowest form.", "eV": {"r²SCAN+rVV10": 0.18, "rev-vdW-DF2": 0.12, "RPBE": 0.34}, "agreement": "The slab's 2 methods with dispersion agree on the sign, and span 0.06 eV, or 33% of r²SCAN+rVV10's value. RPBE, without dispersion, has the same sign as r²SCAN+rVV10.", "zero_point_term_to_add_eV": {"r²SCAN+rVV10": 0.0}}, {"quantity": "desorption energy of what leaves", "definition": "The energy of the products apart less that of the path's end. It includes the surface's relaxation afterwards, and no barrier to it was searched for. The path's end may not be the adsorbed product's lowest form.", "eV": {"r²SCAN+rVV10": 5.74, "rev-vdW-DF2": 5.53, "RPBE": 3.14}, "agreement": "The slab's 2 methods with dispersion agree on the sign, and span 0.21 eV, or 4% of r²SCAN+rVV10's value. RPBE, without dispersion, has the same sign as r²SCAN+rVV10.", "zero_point_term_to_add_eV": {"r²SCAN+rVV10": -0.03}}, {"quantity": "reaction energy to the lowest adsorbed product found", "definition": "The energy of the lowest adsorbed product of a separate search, to which no path is given, less that of the surface before the step. In it the adatom is on 2 terrace atoms, and has Cl at 2.43 Å (on 1 terrace atom), Cl at 2.45 Å (on 1 terrace atom), Cl at 2.59 Å (on 2 terrace atoms) and Cl at 2.61 Å (on 3 terrace atoms).", "eV": {"r²SCAN+rVV10": 0.03, "rev-vdW-DF2": -0.07, "RPBE": 0.01}, "agreement": "The slab's 2 methods with dispersion lie on both sides of zero, and span 0.10 eV."}, {"quantity": "desorption energy from the lowest adsorbed product found", "definition": "The energy of the products apart less that of this adsorbed product. No barrier to it was searched for.", "eV": {"r²SCAN+rVV10": 5.89, "rev-vdW-DF2": 5.72, "RPBE": 3.46}, "agreement": "The slab's 2 methods with dispersion agree on the sign, and span 0.17 eV, or 3% of r²SCAN+rVV10's value. RPBE, without dispersion, has the same sign as r²SCAN+rVV10."}], "rate_constants": {"about": "log₁₀ of rates in s⁻¹ over one saddle at one site, by harmonic transition-state theory. Each takes its method's energies, and r²SCAN+rVV10's quantum vibrations of the atoms that the zero-point terms cover, with those under 50 cm⁻¹ raised to that. The spread is that of the methods with dispersion. It isn't the whole error, since tunnelling, other paths, anharmonic motion and the other atoms' entropy are left out. None is given where a barrier is too low for the theory, or from a molecule that the method binds by under 3kT. They haven't been checked against measurements, and aren't rates of growth or etching.", "tables": [{"of": "From the surface before the step over saddle 2. The products lie above this saddle, so the whole step can be far slower.", "rates": [{"celsius": 25, "log10_per_second": {"r²SCAN+rVV10": 5.4, "rev-vdW-DF2": 6.6, "RPBE": 3.0}, "spread_in_decades": 1.2}, {"celsius": 250, "log10_per_second": {"r²SCAN+rVV10": 8.5, "rev-vdW-DF2": 9.1, "RPBE": 7.1}, "spread_in_decades": 0.6}, {"celsius": 600, "log10_per_second": {"r²SCAN+rVV10": 10.1, "rev-vdW-DF2": 10.5, "RPBE": 9.3}, "spread_in_decades": 0.4}]}, {"of": "Backwards from the path's end over saddle 2.", "rates": [{"celsius": 25, "log10_per_second": {"r²SCAN+rVV10": 8.6, "rev-vdW-DF2": 8.8, "RPBE": 8.8}, "spread_in_decades": 0.2}, {"celsius": 250, "log10_per_second": {"r²SCAN+rVV10": 10.3, "rev-vdW-DF2": 10.4, "RPBE": 10.5}, "spread_in_decades": 0.1}, {"celsius": 600, "log10_per_second": {"r²SCAN+rVV10": 11.2, "rev-vdW-DF2": 11.3, "RPBE": 11.3}, "spread_in_decades": 0.1}]}]}, "notes": ["In the surface after the step the other adsorbed Cl atoms are in the lowest arrangement that was relaxed for this record, so the energies to the gas include their rearranging.", "rev-vdW-DF2's values are less sure, since the program warned of the surface before the step (density in vacuum)."], "states": {"about": "All of these are r²SCAN+rVV10's, unless a key names another method. An atom's number is its place in the cell, and a bonded neighbour is any atom within about 1.3 times the sum of the covalent radii, which at a saddle can be a mere contact. Energies count from the surface before the step, with any arriving gas far away. An imaginary wavenumber is from DFT's curvature along a direction that the optimiser's model gave, so its size is a lower limit. Atoms' moments are Hirshfeld's. Where a molecule has no bound empty level, its LUMO is a state of its box. A d band's centre is taken from 10 eV below the Fermi level to 5 eV above. The dipole is the whole cell's, and is positive where its positive end is on top.", "in_order": [{"state": "the surface before the step", "is": "a minimum", "energy_eV": 0.0, "lengths_Å": {"Mo65–Cl69": 4.58, "Mo60–Cl69": 2.63, "Mo61–Cl69": 2.52, "Mo64–Cl69": 2.5}, "bonded_neighbours_Å": {"Mo60": "Cl70 2.63, Cl69 2.63, 10 Mo at 2.63 to 3.20", "Mo61": "Cl69 2.52, 10 Mo at 2.61 to 3.14", "Mo64": "Cl69 2.50, 10 Mo at 2.55 to 3.17", "Mo65": "Cl67 2.33, Cl66 2.42, Cl68 2.78, Mo53 2.51, Mo49 2.55, Mo52 2.62, Mo56 3.28", "Cl69": "Mo64 2.50, Mo61 2.52, Mo60 2.63"}, "bader_charges_e": {"Mo60": 0.25, "Mo61": 0.17, "Mo64": 0.18, "Mo65": 0.7, "Cl69": -0.62}, "work_function_eV": 5.16, "d_band_centres_from_the_fermi_level_eV": {"Mo60": -0.5, "Mo61": -0.5, "Mo64": -0.43, "Mo65": -0.22}, "dipole_e_Å": -0.23}, {"state": "the path's start", "is": "a minimum", "energy_eV": 0.0, "lengths_Å": {"Mo65–Cl69": 4.58, "Mo60–Cl69": 2.63, "Mo61–Cl69": 2.52, "Mo64–Cl69": 2.5}}, {"state": "saddle 1", "is": "a saddle", "energy_eV": 0.28, "lengths_Å": {"Mo65–Cl69": 4.4, "Mo60–Cl69": 2.62, "Mo61–Cl69": 2.53, "Mo64–Cl69": 2.5}, "angles_deg": {"Mo60–Cl69–Mo65": 132, "Mo61–Cl69–Mo65": 76, "Mo64–Cl69–Mo65": 64}, "imaginary_wavenumber_per_cm": 88, "bonded_neighbours_Å": {"Mo60": "Cl69 2.62, Cl70 2.63, 10 Mo at 2.65 to 3.18", "Mo61": "Cl69 2.53, 10 Mo at 2.62 to 3.15", "Mo64": "Cl69 2.50, 10 Mo at 2.55 to 3.20", "Mo65": "Cl67 2.39, Cl66 2.45, Cl68 2.60, Mo49 2.49, Mo53 2.50, Mo52 2.62", "Cl69": "Mo64 2.50, Mo61 2.53, Mo60 2.62"}, "bader_charges_e": {"Mo60": 0.25, "Mo61": 0.17, "Mo64": 0.2, "Mo65": 0.64, "Cl69": -0.63}, "work_function_eV": 4.63, "dipole_e_Å": 0.1}, {"state": "intermediate 1", "is": "a minimum", "energy_eV": 0.22, "lengths_Å": {"Mo65–Cl69": 4.24, "Mo60–Cl69": 2.61, "Mo61–Cl69": 2.54, "Mo64–Cl69": 2.51}, "other_bonds_since_the_reactants": "Mo53–Cl67 formed"}, {"state": "saddle 2", "is": "a saddle", "energy_eV": 0.42, "lengths_Å": {"Mo65–Cl69": 3.31, "Mo60–Cl69": 3.16, "Mo61–Cl69": 2.57, "Mo64–Cl69": 2.49}, "angles_deg": {"Mo60–Cl69–Mo65": 133, "Mo61–Cl69–Mo65": 89, "Mo64–Cl69–Mo65": 74}, "imaginary_wavenumber_per_cm": 111, "bonded_neighbours_Å": {"Mo60": "Cl70 2.60, 10 Mo at 2.65 to 3.14", "Mo61": "Cl69 2.57, 10 Mo at 2.62 to 3.16", "Mo64": "Cl69 2.49, 10 Mo at 2.57 to 3.20", "Mo65": "Mo49 2.38, Mo52 2.53, Mo53 2.93, Cl67 2.41, Cl66 2.53, Cl68 2.54", "Cl69": "Mo64 2.49, Mo61 2.57"}, "bader_charges_e": {"Mo60": 0.17, "Mo61": 0.2, "Mo64": 0.2, "Mo65": 0.7, "Cl69": -0.65}, "work_function_eV": 4.4, "dipole_e_Å": 0.24, "other_bonds_since_the_reactants": "Mo53–Cl67 formed, and Mo54–Cl68 parted"}, {"state": "the path's end", "is": "a minimum", "energy_eV": 0.18, "lengths_Å": {"Mo65–Cl69": 2.57, "Mo60–Cl69": 3.69, "Mo61–Cl69": 2.81, "Mo64–Cl69": 2.52}, "bonded_neighbours_Å": {"Mo60": "Cl70 2.58, 10 Mo at 2.62 to 3.14", "Mo61": "10 Mo at 2.64 to 3.16, Cl69 2.81", "Mo64": "Cl69 2.52, 11 Mo at 2.57 to 3.42", "Mo65": "Mo49 2.38, Mo52 2.56, Mo53 3.15, Mo64 3.42, Cl67 2.42, Cl66 2.56, Cl68 2.57, Cl69 2.57", "Cl69": "Mo64 2.52, Mo65 2.57, Mo61 2.81"}, "bader_charges_e": {"Mo60": 0.14, "Mo61": 0.15, "Mo64": 0.2, "Mo65": 0.79, "Cl69": -0.65}, "work_function_eV": 4.44, "dipole_e_Å": 0.22, "other_bonds_since_the_reactants": "Mo53–Cl67 and Mo64–Mo65 formed, and Mo53–Mo65, Mo54–Cl68 and Mo56–Mo65 parted"}, {"state": "the surface after the step", "is": "a minimum", "bonded_neighbours_Å": {"Mo60": "Cl70 2.58, 10 Mo at 2.60 to 3.14", "Mo61": "Cl70 2.57, 10 Mo at 2.64 to 3.17", "Mo64": "10 Mo at 2.62 to 3.16"}, "bader_charges_e": {"Mo60": 0.11, "Mo61": 0.13, "Mo64": -0.01}, "work_function_eV": 4.58, "dipole_e_Å": 0.15}, {"state": "the leaving gas", "is": "a molecule of MoCl₄", "lengths_Å": {"Mo65–Cl69": 2.23}, "bonded_neighbours_Å": {"Mo65": "Cl68 2.23, Cl66 2.23, Cl69 2.23, Cl67 2.23", "Cl69": "Mo65 2.23"}, "bader_charges_e": {"Mo65": 1.85, "Cl69": -0.46}, "moments_muB": {"molecule": 2.0, "Mo65": 1.52, "Cl66": 0.12, "Cl67": 0.12, "Cl68": 0.12}, "homo_lumo_gap_eV": {"r²SCAN+rVV10": 1.95}}]}, "structures": {"about": "Positions in Å of the reacting groups and the atoms that hold them, with the vacuum along +z. The minima and saddles are r²SCAN+rVV10's. The slab is periodic in its plane, so two bonded atoms may be printed a cell apart.", "the path's start": "Mo49 3.62 5.13 12.66; Mo50 2.70 7.70 12.61; Mo52 4.50 2.61 12.67; Mo53 6.43 5.15 12.54; Mo54 5.47 7.65 12.62; Mo56 7.22 2.61 12.66; Mo60 -1.01 2.63 12.69; Mo61 0.91 5.12 12.60; Mo64 1.88 2.51 12.62; Mo65 5.15 4.32 14.54; Cl66 5.89 2.03 14.76; Cl67 4.81 4.56 16.84; Cl68 4.04 6.87 14.59; Cl69 0.64 3.53 14.54", "saddle 1": "Mo49 3.59 5.16 12.58; Mo50 2.71 7.69 12.61; Mo52 4.49 2.59 12.65; Mo53 6.41 5.13 12.67; Mo54 5.46 7.66 12.59; Mo56 7.23 2.56 12.63; Mo60 -0.99 2.63 12.68; Mo61 0.91 5.13 12.58; Mo64 1.90 2.53 12.66; Mo65 4.92 4.37 14.53; Cl66 5.82 2.10 14.81; Cl67 6.86 5.21 15.64; Cl68 3.97 6.78 14.66; Cl69 0.60 3.55 14.54", "saddle 2": "Mo49 3.62 5.21 12.59; Mo50 2.72 7.67 12.65; Mo52 4.53 2.60 12.66; Mo53 6.39 5.12 12.69; Mo54 5.46 7.72 12.52; Mo56 7.24 2.54 12.60; Mo60 -0.99 2.59 12.62; Mo61 0.88 5.11 12.58; Mo64 1.91 2.54 12.67; Mo65 4.38 4.20 14.61; Cl66 5.79 2.12 14.80; Cl67 6.42 5.34 15.19; Cl68 3.32 6.50 14.85; Cl69 1.11 3.69 14.72", "the path's end": "Mo49 3.64 5.24 12.58; Mo50 2.71 7.68 12.65; Mo52 4.53 2.59 12.65; Mo53 6.41 5.12 12.65; Mo54 5.46 7.72 12.52; Mo56 7.22 2.54 12.61; Mo60 -0.98 2.58 12.59; Mo61 0.91 5.09 12.61; Mo64 1.89 2.54 12.68; Mo65 4.17 4.17 14.64; Cl66 5.67 2.10 14.82; Cl67 6.29 5.23 15.15; Cl68 3.32 6.58 14.84; Cl69 1.67 3.67 14.92"}, "run_times": ["search for an adatom's site with the learned potential PET-MAD and D3(BJ), 2 runs (72 atoms): 496 to 529 s each on 16 vCPUs (AMD EPYC).", "r²SCAN+rVV10 relaxation, with the learned potential PET-MAD choosing the steps, 14 runs (67 to 72 atoms): 121 to 1,416 s each on 16 vCPUs (AMD EPYC, AMD EPYC 9755, Intel Xeon).", "r²SCAN+rVV10 single point, with a search for lower electronic states, 20 runs (67 to 72 atoms): 603 to 2,009 s each on 16 vCPUs (AMD EPYC, AMD EPYC 9755, Intel Xeon, Intel Xeon 6975P-C).", "r²SCAN+rVV10 relaxations of a molecule in the DFT code, from several shapes and spins (5 atoms): 470 s on 8 vCPUs (AMD EPYC).", "starts for a second search with the learned potential PET-MAD and D3(BJ), 2 runs (72 atoms): 228 to 258 s each on 8 vCPUs (AMD EPYC).", "searches for saddles and their ends with a learned potential, and not DFT, 7 runs (72 atoms): 12 to 69 s each on one shared H100.", "single points on a second search's paths with the learned potential PET-MAD and D3(BJ), 2 runs (72 atoms): 49 to 53 s each on 4 vCPUs (AMD EPYC).", "search for the step's paths with the learned potential PET-MAD and D3(BJ), 2 runs (72 atoms): 1,409 to 1,782 s each on 16 vCPUs (AMD EPYC, Intel Xeon).", "r²SCAN+rVV10 search for saddles and their ends in the DFT code, with the learned potential PET-MAD choosing the steps, 2 runs (72 atoms): 2,968 to 3,428 s each on 16 vCPUs (AMD EPYC, Intel Xeon 6975P-C).", "relaxations with the learned potential PET-MAD and D3(BJ) (67 atoms): 284 s on 8 vCPUs (AMD EPYC).", "r²SCAN+rVV10 relaxation of a molecule in the DFT code, with the learned potential PET-MAD choosing the steps, 2 runs (5 atoms): 46 to 54 s each on 8 vCPUs (AMD EPYC).", "r²SCAN+rVV10 single point of a molecule in the DFT code, with a search for lower electronic states, 2 runs (5 atoms): 30 to 38 s each on 8 vCPUs (AMD EPYC).", "rev-vdW-DF2 single point of a molecule in the DFT code, with a search for lower electronic states (5 atoms): 50 s on 8 vCPUs (AMD EPYC).", "RPBE single point of a molecule in the DFT code, with a search for lower electronic states (5 atoms): 33 s on 8 vCPUs (AMD EPYC).", "rev-vdW-DF2 single point, with a search for lower electronic states, 2 runs (72 atoms): 266 to 492 s each on 16 vCPUs (AMD EPYC, AMD EPYC 9755).", "RPBE single point, with a search for lower electronic states, 2 runs (72 atoms): 287 to 501 s each on 16 vCPUs (AMD EPYC, AMD EPYC 9755).", "rev-vdW-DF2 single points on 3 structures in the DFT code, with a search for lower electronic states (72 atoms): 577 s on 32 vCPUs (AMD EPYC).", "RPBE single points on 3 structures in the DFT code, with a search for lower electronic states (72 atoms): 853 s on 32 vCPUs (AMD EPYC).", "r²SCAN+rVV10 force constants by finite differences in the DFT code, 7 runs (67 to 72 atoms): 720 to 3,132 s each on 16 vCPUs (AMD EPYC, AMD EPYC 9755, Intel Xeon 6975P-C, Intel Xeon Platinum 8488C).", "r²SCAN+rVV10 force constants by finite differences in the DFT code (5 atoms): 260 s on 8 vCPUs (AMD EPYC).", "search for paths from an adatom's other sides with the learned potential PET-MAD and D3(BJ) (72 atoms): 1,209 s on 16 vCPUs (AMD EPYC).", "relaxations with a learned potential, and not DFT (72 atoms): 1 s on one shared H100.", "r²SCAN+rVV10 rough relaxation of a proposed saddle across its mode in the DFT code, with the learned potential PET-MAD choosing the steps, 3 runs (72 atoms): 123 to 204 s each on 16 vCPUs (AMD EPYC 9755, Intel Xeon 6975P-C).", "r²SCAN+rVV10 rough relaxation of a proposed minimum in the DFT code, with the learned potential PET-MAD choosing the steps, 2 runs (72 atoms): 161 to 177 s each on 16 vCPUs (AMD EPYC 9755).", "rev-vdW-DF2 single points on 4 structures in the DFT code, with a search for lower electronic states (72 atoms): 2,881 s on 16 vCPUs (AMD EPYC 9755).", "RPBE single points on 4 structures in the DFT code, with a search for lower electronic states (72 atoms): 2,396 s on 16 vCPUs (AMD EPYC 9755)."]}